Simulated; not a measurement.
{"formula": "Sr2PdHfO6", "space_group": "P2_1/c", "property": "band gap under pressure", "method": {"name": "r²SCAN, from cells of slightly less and more volume with the shape and atoms relaxed, at 0 K", "program": "dft", "known_error": "In our tests of r²SCAN on nine mostly stiff crystals without moments, the gap's dE/d ln V was on average 1.0 eV from the measured one and its dE/dP 7 meV per GPa, though a soft crystal's error per GPa can be many times that."}, "notes": ["The slopes leave out spin–orbit coupling, which can change them.", "The remaining notes are on the crystal's structure and ground state.", "In our tests on compounds of Rh, Ir, Pd, Pt or Au with oxygen or a halogen, the gap in r²SCAN was typically 30 to 50% narrower than HSE06's, which may itself be too wide."], "structure": {"cell": {"a": 5.676, "b": 5.649, "c": 9.799, "beta": 125.29}, "sites": [["Sr", "4e", 0.2455, 0.0182, 0.749], ["Pd", "2a", 0, 0, 0], ["Hf", "2d", 0.5, 0, 0.5], ["O", "4e", 0.1927, 0.2285, 0.4714], ["O", "4e", 0.2412, 0.7218, 0.4706], ["O", "4e", 0.3019, 0.0061, 0.2463]], "relaxed_in": "r²SCAN", "starting_structure": "a guess, made by putting other elements into another crystal's structure, and relaxing or resizing it with learned potentials"}, "values": {"gap_slope_with_pressure_meV_per_GPa": 23.3, "gap_slope_with_log_volume_eV": -4.03, "least_direct_gap_slope_with_log_volume_eV": -3.99, "hydrostatic_bulk_modulus_GPa": 173}, "ground_state": {"method": "r²SCAN", "program": "dft", "energy_above_hull_meV_per_atom": 0, "band_gap_eV": 1.7, "band_gap_with_spin_orbit_eV": 1.67, "magnetic_order": "none"}, "notes_on_the_results": {"notes": ["With 2% less and more volume (steps of 0.02 in ln V), and the shape and atoms relaxed, the pressure changes by +3.62 and −3.31 GPa, which is a bulk modulus of 173 GPa. Each 1% of volume changes a by 0.30%, b by 0.36% and c by 0.33%, and the angles too.", "The r²SCAN gap changes by +81 meV when squeezed and by −80 meV when stretched, so dE/d ln V is −4.03 eV and dE/dP is 23.3 meV per GPa.", "The least direct gap changes by +80 meV when squeezed and by −80 meV when stretched, so its dE/d ln V is −3.99 eV and its dE/dP is 23.1 meV per GPa."]}, "run_times": {"this_property": ["r²SCAN relaxation in a fixed cell, 7 runs (20 atoms, 150 k-points): from 18 s (2 steps) to 27 s (4 steps) on 16 vCPUs (AMD EPYC), summing to 2.6 min.", "r²SCAN single point with band energies, 3 runs (20 atoms, 36 k-points, bands at 59 k-points): 9 to 10 s each on 16 vCPUs (AMD EPYC), summing to 29 s.", "Together these used 50 vCPU-minutes."]}}